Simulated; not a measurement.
{"formula": "Mg2Pt2Ge", "space_group": "C2/c", "property": "band gap", "method": {"name": "HSE06, without phonons or spin–orbit coupling", "program": "dft", "known_error": "In our tests HSE06 closed several narrow gaps, of up to 0.3 eV, and an optical one of 0.75 eV. A zero can also be false where the real crystal has a lower symmetry."}, "structure": {"cell": {"a": 9.552, "b": 5.123, "c": 7.324, "beta": 103.17}, "sites": [["Mg", "8f", 0.158, 0.1341, 0.1566], ["Pt", "8f", 0.1279, 0.3718, 0.494], ["Ge", "4e", 0, 0.6807, 0.25]], "relaxed_in": "r²SCAN", "starting_structure": "a calculated one from the Alexandria database"}, "values": {"band_gap_eV": 0.0, "band_gap_with_spin_orbit_eV": null}, "ground_state": {"method": "r²SCAN", "program": "dft", "energy_above_hull_meV_per_atom": 9, "band_gap_eV": 0.0, "band_gap_with_spin_orbit_eV": 0.0, "magnetic_order": "none"}, "notes_on_the_results": {"notes": ["HSE06 with spin–orbit coupling wasn't run, since so plain a metal would have no gap with it either."]}, "run_times": {"this_property": ["HSE06 single point with band energies (10 atoms, 98 k-points, bands at 12 k-points): 35 s on 16 vCPUs (AMD EPYC)."]}}